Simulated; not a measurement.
{"formula": "C19H14O2S3", "space_group": "P-1", "property": "relaxed structure and formation energy", "method": {"name": "r²SCAN+rVV10", "program": "dft", "known_error": "On molecular and organic crystals with hydrogen in our tests, none with a Hubbard U, it put 14 formation energies 0.1 eV per atom below their measured enthalpies, and made volumes 5% too small, on average. Its competing phases and elements may have used any of our builds. Put on one zero, their energies agreed within 0.13 meV per atom in nine of ten, but about one magnetic run in fifty ended in another state."}, "notes": ["The hull is built from a list of measured and predicted phases of these elements, in the same method. Most of those were relaxed by a learned potential and then loosely by DFT, which in a few left the potential's cell as it was.", "The formation energy leaves out zero-point energy, which matters with so much hydrogen.", "The cohesive energy is relative to free atoms, and not to free molecules.", "An organic compound can lie far above the hull and still keep, since its bonds change only over high barriers.", "The groups are judged by their atoms' distances, and leave out bonds to metals.", "A label such as C1 counts that element's sites, in the structure's order.", "The formation energy is relative to graphite, H₂ molecules, O₂ molecules and orthorhombic S₈.", "Our list of phases has no other structure of this formula, so none was compared.", "In a crystal of molecules, the gap in r²SCAN+rVV10 was typically 35 to 45% narrower than by G₀W₀ in our tests."], "caution": "Some of these results are doubtful; see the notes after them.", "values": {"formation_energy_eV_per_atom": -0.053, "energy_above_hull_meV_per_atom": 200, "cohesive_energy_eV_per_atom": 5.16, "band_gap_eV": 2.11, "gap_is_direct": false, "least_direct_gap_eV": 2.13, "density_g_per_cm3": 1.51, "volume_Å3_per_atom": 10.74, "magnetic_order": "none", "covalent_groups_of_non_metals_per_formula_unit": {"C19H14O2S3": 1}, "dimensions_of_bonding": 0, "is_polar": false, "nearest_neighbours_Å": {"C–H": 1.08, "C–O": 1.22, "C–C": 1.38, "C–S": 1.71}, "neighbours": {"C1, C3, C5, C6, C7, C8, C9, C12, C13, C14 and C18": "1 H at 1.08 to 1.09 Å and 2 C at 1.38 to 1.40 Å (C–C–C 116 to 121°)", "C2 and C17": "1 O at 1.22 to 1.28 Å and 2 C at 1.40 to 1.51 Å", "C4, C11 and C15": "3 C at 1.38 to 1.51 Å", "C10": "2 C at 1.39 and 1.41 Å (125° apart) and 1 S at 1.74 Å", "C16": "3 H at 1.09 Å and 1 S at 1.80 Å", "C19": "1 C at 1.38 Å and 2 S at 1.71 and 1.74 Å", "H1, H2, H3, H4, H5, H6, H7, H8, H9, H10, H11, H12, H13 and H14": "1 C at 1.08 to 1.09 Å", "O1 and O2": "1 C at 1.22 to 1.28 Å", "S1 and S2": "1 C at 1.71 to 1.74 Å and 1 S at 2.16 Å (C–S–S 92 to 96°)", "S3": "2 C at 1.74 and 1.80 Å (103° apart)"}, "lowest_mixture_of_other_formulas": [{"formula": "C", "share_of_atoms": 0.434}, {"formula": "CH4", "space_group": "I-43m", "share_of_atoms": 0.329, "formation_energy_eV_per_atom": -0.258, "structure_is_from": "the Materials Project"}, {"formula": "H2O", "space_group": "R-3", "share_of_atoms": 0.158, "formation_energy_eV_per_atom": -1.067, "structure_is_from": "the Materials Project"}, {"formula": "S", "share_of_atoms": 0.079}], "energy_above_that_mixture_meV_per_atom": 200}, "structure": {"cell": {"a": 7.458, "b": 11.786, "c": 11.241, "alpha": 60.11, "beta": 88.24, "gamma": 73.93}, "sites": [["C", "2i", -0.019, 0.2833, 0.2175], ["C", "2i", 0.0289, 0.761, 0.3192], ["C", "2i", 0.0054, 0.2892, 0.0916], ["C", "2i", 0.106, 0.1049, 0.7791], ["C", "2i", 0.0958, 0.3287, 0.2679], ["C", "2i", 0.1226, 0.6644, 0.2833], ["C", "2i", 0.158, 0.0693, 0.9146], ["C", "2i", 0.1443, 0.3404, 0.0155], ["C", "2i", 0.1887, 0.0122, 0.7352], ["C", "2i", 0.2316, 0.538, 0.391], ["C", "2i", 0.2328, 0.3826, 0.1905], ["C", "2i", 0.2568, 0.3884, 0.0638], ["C", "2i", 0.288, 0.9442, 1.0044], ["C", "2i", 0.3197, 0.8871, 0.8254], ["C", "2i", 0.3294, 0.4245, 0.3783], ["C", "2i", 0.3358, 0.96, 0.3422], ["C", "2i", 0.3434, 0.4432, 0.2361], ["C", "2i", 0.3691, 0.8523, 0.9605], ["C", "2i", 0.4189, 0.3024, 0.4965], ["H", "2i", 0.0864, 0.7455, 0.9473], ["H", "2i", 0.1277, 0.7557, 0.7237], ["H", "2i", 0.0967, 0.1391, 0.9511], ["H", "2i", 0.077, 0.324, 0.3661], ["H", "2i", 0.112, 0.6824, 0.1794], ["H", "2i", 0.1497, 0.0404, 0.6297], ["H", "2i", 0.1618, 0.3458, 0.9168], ["H", "2i", 0.2274, 0.9196, 0.3298], ["H", "2i", 0.2707, 0.0556, 0.341], ["H", "2i", 0.3256, 0.9173, 0.1094], ["H", "2i", 0.362, 0.4321, 0.0044], ["H", "2i", 0.3838, 0.8161, 0.7905], ["H", "2i", 0.4262, 0.9795, 0.2605], ["H", "2i", 0.468, 0.7535, 0.0316], ["O", "2i", 0.0603, 0.7289, 0.445], ["O", "2i", 0.4403, 0.512, 0.1615], ["S", "2i", 0.2434, 0.5168, 0.5556], ["S", "2i", 0.4144, 0.305, 0.6472], ["S", "2i", 0.4724, 0.8451, 0.5097]], "relaxed_in": "r²SCAN+rVV10", "before_relaxation": {"source": "a measured one from the Crystallography Open Database", "space_group": "P-1", "cell": {"a": 7.994, "b": 11.296, "c": 11.461, "alpha": 61.3, "beta": 87.36, "gamma": 74.9}, "sites": [["C", "2i", 0.012, 0.2835, 0.2194], ["C", "2i", 0.0147, 0.7685, 0.324], ["C", "2i", 0.0366, 0.288, 0.0979], ["C", "2i", 0.1124, 0.1013, 0.7751], ["C", "2i", 0.1162, 0.3339, 0.2677], ["C", "2i", 0.1189, 0.669, 0.2911], ["C", "2i", 0.1542, 0.0755, 0.9016], ["C", "2i", 0.1635, 0.3433, 0.024], ["C", "2i", 0.1966, 0.002, 0.7385], ["C", "2i", 0.2244, 0.5475, 0.3925], ["C", "2i", 0.2441, 0.3902, 0.1931], ["C", "2i", 0.2672, 0.3953, 0.0697], ["C", "2i", 0.2753, 0.9554, 0.9903], ["C", "2i", 0.3174, 0.881, 0.8282], ["C", "2i", 0.3323, 0.4335, 0.379], ["C", "2i", 0.3435, 0.9436, 0.3542], ["C", "2i", 0.3547, 0.4468, 0.2418], ["C", "2i", 0.3573, 0.8573, 0.9532], ["C", "2i", 0.4198, 0.3167, 0.4911], ["H", "2i", 0.0329, 0.7464, 0.9342], ["H", "2i", 0.0746, 0.7534, 0.7308], ["H", "2i", 0.0991, 0.141, 0.928], ["H", "2i", 0.1003, 0.33, 0.3502], ["H", "2i", 0.118, 0.679, 0.211], ["H", "2i", 0.1717, 0.0167, 0.6533], ["H", "2i", 0.1798, 0.3456, 0.9421], ["H", "2i", 0.2692, 0.8969, 0.3392], ["H", "2i", 0.2742, 0.0291, 0.35], ["H", "2i", 0.3016, 0.9407, 0.0752], ["H", "2i", 0.3521, 0.4336, 0.0185], ["H", "2i", 0.3724, 0.8148, 0.8028], ["H", "2i", 0.4238, 0.9647, 0.2869], ["H", "2i", 0.439, 0.7757, 0.0128], ["O", "2i", 0.0304, 0.7439, 0.4427], ["O", "2i", 0.4605, 0.5043, 0.1763], ["S", "2i", 0.2269, 0.5251, 0.5539], ["S", "2i", 0.4008, 0.322, 0.6384], ["S", "2i", 0.4613, 0.8325, 0.5149]]}}, "measured": ["Measured at an unlisted temperature: a = 7.994 Å, b = 11.296 Å, c = 11.461 Å, α = 61.30°, β = 87.36° and γ = 74.90° (Chowdhury et al., Organic Letters, 2013; COD 1512595). The relaxed volume is 6.5% smaller. In the measured cell, the relaxed fractional coordinates put every atom but H within 0.26 Å of its measured place, and every H within 0.46 Å. A measured place of H is often rough, above all where it was found with X-rays, which hardly see H and put it too near the atom that it is bonded to. One S atom's nearest S in the measured crystal lies at 2.11 Å, and in the relaxed one those two lie 2.16 Å apart. Either the calculation or the measurement may be at fault, since published coordinates are often much less sure than the cell."], "notes_on_the_results": {"notes": ["DFT reaches this structure both by itself and after a learned potential has taken the relaxation's first steps. No distortion of lower symmetry was looked for, except any that an order of spins or orbitals brings, so the crystal may be unstable against one.", "Its volume ends 6% smaller and its cell's a ends 7% shorter than in the measured structure from which it began. The calculation leaves out thermal and zero-point expansion.", "The strongest bonds, judged by their lengths, form separate C₁₉H₁₄O₂S₃ groups, and the shortest contact between those is H–O at 2.20 Å. Between atoms other than H it is C–O at 3.20 Å.", "No moments survive from a start with parallel spins.", "The band gap is indirect, from the zone-boundary point k = (0.5, 0.5, 0) to the zone-boundary point k = (0.5, 0, 0). The least direct gap lies at a point near k = (0.47, 0.09, −0.48). Here k is in the reciprocal axes of the conventional cell."]}, "run_times": {"relaxation_and_ground_state": ["The learned potential PET-MAD, first guess at the structure, which DFT may not use (76 atoms): 57 s on 4 vCPUs (Intel Xeon).", "r²SCAN+rVV10 single point, 2 runs (76 atoms, 12 k-points, spin-polarised): 17 to 25 s each on 16 vCPUs.", "r²SCAN+rVV10 relaxation, 5 runs (76 atoms): from 9 s (12 k-points, 2 steps) to 79 s (12 k-points, 17 steps) on 16 vCPUs, summing to 2.9 min.", "r²SCAN+rVV10 single point with band energies, 3 runs (76 atoms, 12 k-points): from 15 s (bands at 30 k-points) to 53 s (bands at 75 k-points) on 16 vCPUs, summing to 96 s.", "Together these used 87 vCPU-minutes."]}}